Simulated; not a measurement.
{"formula": "CaSe", "space_group": "Fm-3m", "property": "the optical frequencies, with the atoms that move in each", "method": {"name": "lattice dynamics at Γ, starting from the crystal as relaxed in HSEsol", "program": "our DFT code", "run_in": "HSEsol", "as_run": ["Our DFT code calculated the vibrations at Γ by perturbation theory in HSEsol, for the relaxed crystal."], "in_general": "The harmonic frequencies at the zone centre of the primitive cell are calculated in the ground state's own method and magnetic order, for a metal or an insulator. They leave out the longitudinal shift, anharmonicity and the rest of the zone, so they can't show that a crystal is stable. Against 15 or more crystals' measurements, r²SCAN's and HSE06's highest frequency was typically 2 or 3% off, more if soft. Our DFT code gives the force constants, or VASP the forces on displaced atoms, from which our own scripts take them. The scripts impose the crystal's symmetry and the acoustic sum rule, and find the modes."}, "notes": ["Our DFT code calculated the vibrations at Γ by perturbation theory in HSEsol, for the relaxed crystal."], "values": {"lowest_optical_vibration_at_Γ_in_cm⁻¹": 185, "highest_vibration_at_Γ_without_the_longitudinal_shift_in_cm⁻¹": 185}, "structure": {"cell": {"a": 5.882}, "sites": [["Ca", "4a", 0, 0, 0], ["Se", "4b", 0.5, 0.5, 0.5]], "relaxed_in": "HSEsol", "starting_structure": "a measured one from the Crystallography Open Database"}, "notes_on_the_results": {"notes": ["Optical vibrations at Γ in cm⁻¹: 185 (×3). Its kinetic energy is 66% Ca and 34% Se. In a polar crystal these are the transverse frequencies.", "Each element's frequency in cm⁻¹, if one of its atoms moved in every primitive cell, all in step, with the other atoms held, as a root mean square over sites and directions: Ca 151 and Se 108. The root mean square of all the frequencies at Γ, with the three acoustic ones as zero, is 131 cm⁻¹."]}, "run_times": {"this_calculation": ["Our DFT code, HSEsol DFPT Γ-point phonons with their ground state (2 atoms, 6×6×6 k-mesh): 15 s on 16 vCPUs (Intel Xeon)."]}}